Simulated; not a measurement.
{"formula": "Cd2PdCl8", "space_group": "C2/m", "property": "refractive index and optical absorption", "method": {"name": "r²SCAN+rVV10 by independent particles, moved to HSE06's gap, without excitons, local fields, phonons or spin–orbit coupling", "program": "dft", "known_error": "In our tests on 54 crystals with direct gaps over 1.2 eV, it missed the refractive index measured below the gap by 3% on average, while Abbe numbers were about a quarter too high, and absorption near the edge was often only half the measured."}, "notes": ["Local fields would lower the index and the absorption most for light polarised perpendicular to its chains.", "The onsets share the error of HSE06's gap. We have no test on such crystals, and in our tests on nine compounds of Pd, Pt or Ir without moments, none an oxide, fluoride or chloride, HSE06 missed the measured gap by 0.3 eV on average, either way.", "Coordinates of k are in the reciprocal axes of the conventional cell.", "The remaining notes are on the crystal's structure and ground state.", "In our tests on compounds of Rh, Ir, Pd, Pt or Au with oxygen or a halogen, the gap in r²SCAN+rVV10 was typically 30 to 50% narrower than HSE06's, which may itself be too wide."], "values": {"refractive_index_at_long_wavelengths": 2.29, "electronic_permittivity": 5.22, "refractive_index_at_589_nm": 2.88, "refractive_index_at_589_nm_by_polarisation": {"at 26° from a": 2.34, "along b": 2.82, "at 29° from c": 3.38}, "birefringence_at_long_wavelengths": 0.382, "birefringence_at_589_nm": 1.041, "abbe_number": null, "onset_of_direct_absorption_at_1_per_μm_eV": 2.31, "onset_above_band_gap_eV": 0.06, "onset_of_direct_absorption_at_10_per_μm_eV": 2.36, "direct_absorption_at_589_nm_per_μm": 0, "efficiency_of_an_ideal_solar_cell_0.5_μm_thick_by_direct_absorption_percent": 15.8}, "structure": {"cell": {"a": 13.439, "b": 6.435, "c": 6.454, "beta": 93.79}, "sites": [["Cd", "4i", 0.1508, 0, 0.5029], ["Pd", "2a", 0, 0, 0], ["Cl", "4i", 0.1624, 0, 0.8917], ["Cl", "4i", 0.3203, 0, 0.396], ["Cl", "8j", 0.0487, 0.2476, 0.2491]], "relaxed_in": "r²SCAN+rVV10", "starting_structure": "a calculated one from the Alexandria database"}, "ground_state": {"method": "r²SCAN+rVV10", "program": "dft", "energy_above_hull_meV_per_atom": 93, "magnetic_order": "none"}, "notes_on_the_results": {"notes": ["Every transition is moved up by 0.77 eV, which makes the least direct gap 2.31 eV, as in HSE06. The band gap in HSE06 is 2.25 eV, and without phonons nothing is absorbed between the two.", "The transition across r²SCAN+rVV10's least direct gap, at a point near k = (0.54, 0, −0.2), is weak: its Kane energy 2|p|²/m is 0.20 eV, as a mean over polarisations. No transition at that point up to 3.0 eV higher has a mean Kane energy of 1 eV. But absorption is strong just above that gap, so the transition across the least direct gap doesn't describe the edge.", "The polarisations' onsets lie close together: their spread, from where one reaches 1 per μm to where all do, is 0.03 eV.", "Up to 9 eV, the mean ε₂, smoothed by 0.1 eV, has peaks of 9.3 at 2.6 eV, 3.4 at 3.9 eV, 4.8 at 5.3 eV and 1.8 at 7.0 eV.", "The mean index rises by 0.4900 from 656 to 486 nm, for an Abbe number of 3.8, which doesn't count, since the crystal absorbs at or near those wavelengths.", "Sunlight (AM1.5G) offers 9.7 mA/cm² above the band gap of 2.25 eV, of which a film 500 nm thick on a mirror, with no reflection at its front, absorbs 8.8 by direct transitions. With only the radiative loss of a perfect absorber with that gap, a film's efficiency would be 15.8%."]}, "run_times": {"this_property": ["HSE06 single point with band energies (11 atoms, 50 k-points, bands at 8 k-points): 14 s on 16 vCPUs (AMD EPYC).", "r²SCAN+rVV10 single point with independent-particle optics (11 atoms, 72 k-points, 36-point k-mesh for the optics, 113 bands, k·p interpolation between the k-points): 85 s on 4 vCPUs (Intel Xeon).", "r²SCAN+rVV10 single point with independent-particle optics (11 atoms, 72 k-points, 1 k-point for the optics, 25 empty bands): 52 s on 4 vCPUs (Intel Xeon).", "Together these used 13 vCPU-minutes."]}}